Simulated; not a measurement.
{"formula": "Cu2ZnSiSe4", "space_group": "I-4", "property": "lattice thermal conductivity", "of": {"temperature_K": 600}, "method": {"name": "the phonons' Boltzmann equation with three-phonon, four-phonon and isotope scattering, and wave-like tunnelling between branches, on forces from r²SCAN", "program": "The DFT code, phono3py 4.13 and FourPhonon 1.3, with our own scripts for the force constants", "known_error": "In our test of r²SCAN near 300 K on 7 crystals with such strongly damped phonons, it was typically a factor of 1.4 from the measured value, and mostly too low."}, "notes": ["The crystal is taken as perfectly ordered, and any mixing of its elements on one kind of site, as in a solid solution, would usually lower the conductivity, and greatly if their masses differ widely.", "The conductivity is a mean over directions, for the perfect lattice as it is at 0 K, whether or not that survives to this temperature.", "The force constants were fitted to the forces in 178 randomly displaced supercells, with Born charges found by perturbation theory with r²SCAN.", "The strongest bonds set the cubic forces' share, which says little of a loosely held atom.", "The carriers' medians are weighted by the heat that each mode carries, and that of the free path needn't be the product of the other two. These medians follow whichever modes still carry the heat, so more scattering can raise them.", "Branches are counted from the lowest at each wavevector.", "The phonons' mesh has 1,210 wavevectors, and a listed mode's share of the heat is that of all its equivalent wavevectors together. The modes nearest Γ also stand for the longer waves that the mesh misses, so their shares, and those of the lowest frequencies, depend on the mesh. The four-phonon rates are sampled at random, so the lifetime and share of a mode that is scattered mostly that way can be far off.", "Tunnelling between branches is in the conductivity, and is left out of the shares of the heat and of the medians.", "The grains' walls are taken to scatter every phonon. The values by axis within one grain have the bulk crystal's tunnelling.", "An element's sites are numbered in the order in which the structure lists them.", "Wavevectors q are in the reciprocal axes of the conventional cell.", "The remaining notes are on the crystal's structure and ground state.", "r²SCAN puts Cu's and Ag's filled d levels too high, so such a compound's gap is typically 0.6 to 1.1 eV too narrow, and can close."], "caution": "Some of these results are doubtful; see the notes after them.", "structure": {"cell": {"a": 5.56, "c": 10.938}, "sites": [["Cu", "2a", 0, 0, 0], ["Cu", "2c", 0, 0.5, 0.25], ["Zn", "2b", 0, 0, 0.5], ["Si", "2d", 0, 0.5, 0.75], ["Se", "8g", 0.2368, 0.2553, 0.8709]], "relaxed_in": "r²SCAN", "starting_structure": "a calculated one from the Materials Project"}, "values": {"conductivity_W_per_m_K": 2.2, "conductivity_by_axis_W_per_m_K": {"a": 2.2, "b": 2.2, "c": 2.2}, "isotopically_pure_conductivity_W_per_m_K": 2.2, "conductivity_in_100_nm_grains_W_per_m_K": 1.4, "conductivity_by_axis_within_one_100_nm_grain_W_per_m_K": {"a": 1.4, "b": 1.4, "c": 1.3}, "frequency_below_which_heat_is_carried_in_100_nm_grains_cm-1": {"50%": 41, "90%": 84}, "percent_of_heat_by_the_lowest_three_branches_in_100_nm_grains": 83, "lattice_thermal_diffusivity_mm2_per_s": 1.2, "isochoric_heat_capacity_MJ_per_m3_K": 1.92, "heat_carriers": {"median_free_path_nm": 61, "median_speed_km_per_s": 2.4, "median_lifetime_ps": 20, "percent_of_heat_capacity_that_carries_half_the_heat": 0.29}, "frequency_below_which_heat_is_carried_cm-1": {"50%": 30, "90%": 63}, "percent_of_heat_by_frequency_cm-1": {"0 to 20": 19, "20 to 30": 31, "30 to 40": 16, "40 to 50": 14, "50 to 60": 8, "60 to 70": 2, "70 to 80": 2, "80 to 90": 2, "over 90": 5}, "percent_of_heat_by_branch": {"1": 35, "2": 32, "3": 23, "4": 1, "5": 2, "6": 2, "7 to 24": 5}, "modes_that_carry_the_most_heat": [{"branch": 3, "at": "q = (1/11, 0, 0)", "equivalent_wavevectors": 4, "frequency_cm-1": 24, "speed_km_per_s": 4.3, "lifetime_ps": 63, "percent_of_heat": 7.9}, {"branch": 2, "at": "q = (1/11, 0, 0)", "equivalent_wavevectors": 4, "frequency_cm-1": 15, "speed_km_per_s": 2.7, "lifetime_ps": 91, "percent_of_heat": 4.7}, {"branch": 3, "at": "q = (1/11, 0, 1/5)", "equivalent_wavevectors": 8, "frequency_cm-1": 38, "speed_km_per_s": 4.4, "lifetime_ps": 18, "percent_of_heat": 4.6}, {"branch": 1, "at": "q = (1/11, 0, 1/5)", "equivalent_wavevectors": 8, "frequency_cm-1": 16, "speed_km_per_s": 1.9, "lifetime_ps": 94, "percent_of_heat": 4.2}, {"branch": 3, "at": "q = (0, 0, 1/5)", "equivalent_wavevectors": 2, "frequency_cm-1": 26, "speed_km_per_s": 4.2, "lifetime_ps": 49, "percent_of_heat": 3.5}, {"branch": 2, "at": "q = (1/11, 0, 1/5)", "equivalent_wavevectors": 8, "frequency_cm-1": 23, "speed_km_per_s": 2.7, "lifetime_ps": 36, "percent_of_heat": 3.4}, {"branch": 1, "at": "q = (1/11, 0, 0)", "equivalent_wavevectors": 4, "frequency_cm-1": 14, "speed_km_per_s": 2.6, "lifetime_ps": 66, "percent_of_heat": 3.2}, {"branch": 2, "at": "q = (1/11, 1/11, 1/5)", "equivalent_wavevectors": 8, "frequency_cm-1": 22, "speed_km_per_s": 2.1, "lifetime_ps": 60, "percent_of_heat": 3.1}], "heat_capacity_weighted_anharmonic_linewidth_percent_of_frequency": 5.6, "that_linewidth_without_four_phonon_scattering_percent": 3.6, "cubic_forces_at_classical_thermal_displacements_percent_of_harmonic": 29, "four_phonon_percent_of_heat_carrying_phonons_scattering": 22, "tunnelling_percent_of_conductivity": 8}, "ground_state": {"method": "r²SCAN", "program": "dft", "energy_above_hull_meV_per_atom": 0, "magnetic_order": "none"}, "notes_on_the_results": {"notes": ["The conductivity would be 28% higher without four-phonon scattering, and unchanged in the relaxation-time approximation.", "Our own correction for the longest sound waves, which phono3py's mesh samples poorly, gives 17% of the conductivity.", "Tunnelling isn't calculated again for the mean values without four-phonon scattering, with one isotope of each element and in grains, but is held at 0.18 W/(m K).", "By the fitted force constants, the lowest optical mode at Γ is 62 cm⁻¹, moving the atoms mostly perpendicular to c, with 52% of its kinetic energy on Cu (33% on Cu2 and 19% on Cu1) and 38% on Se; and the lowest mode of the waves that double the cell, at q = (1/2, 1/2, 0), is 52 cm⁻¹, moving the atoms mostly perpendicular to c, with 45% of its kinetic energy on Se, 38% on Cu (35% on Cu1) and 17% on Zn.", "At 600 K its phonons are strongly damped. Heat then also shifts their frequencies, which is left out, and can change the value by a third or more.", "A separate calculation of its harmonic spectrum, by frozen waves, found no imaginary mode at its own wavevectors."]}, "run_times": {"this_property": ["Drawing of randomly displaced supercells: 2 s on 4 vCPUs (AMD EPYC).", "r²SCAN single point, 72 runs: from 13 s (40 atoms, 9 k-points) to 36 s (40 atoms, 24 k-points) on 16 vCPUs (AMD EPYC), summing to 22 min.", "r²SCAN single point, 110 runs: from 22 s (24 atoms, 12 k-points) to 60 s (40 atoms, 2×2×2 k-mesh) on 4 vCPUs (AMD EPYC), summing to 73 min.", "r²SCAN DFPT permittivity and Born charges with their ground state (8 atoms, 128 k-points, 432-point k-mesh for the density and further k-points of its own for the field's response): 58 s on 16 vCPUs (AMD EPYC).", "phono3py and FourPhonon, phonon Boltzmann transport with three-phonon scattering and randomly sampled four-phonon processes, after a fit of force constants to given forces (8 atoms, 1,210 three-phonon q-points): 2.6 min on 16 vCPUs (AMD EPYC).", "Together these used 12 vCPU-hours."]}}